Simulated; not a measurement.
{"formula": "AgIrS2", "space_group": "P6_3/mmc", "property": "band gap", "method": {"name": "HSE06, without phonons or spin–orbit coupling, but for the values that name the coupling", "program": "dft", "known_error": "In our tests on nine compounds of Pd, Pt or Ir without moments, none an oxide, fluoride or chloride, HSE06 missed the measured gap by 0.3 eV on average, either way."}, "notes": ["In our tests on eight semiconductors of Ru or Ir, HSE06's gaps were 0.3 eV wider than measured on average, and r²SCAN's were the nearer in six.", "HSE06's band edges were sought on its k-mesh, at points where the ground state's bands lie at or near their edges, and where its own levels pointed to a narrower gap. So a place that symmetry doesn't fix is usually taken from those bands, and is only rough.", "The change that spin–orbit coupling makes to the gap is from HSE06 made self-consistent with it.", "Coordinates of k are in the reciprocal axes of the conventional cell."], "values": {"band_gap_eV": 1.83, "gap_type": "indirect", "valence_top_at": "near k = (0.18, 0, 0)", "conduction_bottom_at": "near k = (0.3, 0, 0)", "least_direct_gap_eV": 2.12, "least_direct_gap_at": "near k = (0.27, 0, 0)", "band_gap_with_spin_orbit_eV": 1.84, "least_direct_gap_with_spin_orbit_eV": 2.08}, "structure": {"cell": {"a": 3.57, "c": 14.207}, "sites": [["Ag", "2c", "1/3", "2/3", 0.25], ["Ir", "2a", 0, 0, 0], ["S", "4f", "1/3", "2/3", 0.0825]], "relaxed_in": "r²SCAN", "starting_structure": "a calculated one from the Alexandria database"}, "ground_state": {"method": "r²SCAN", "program": "dft", "energy_above_hull_meV_per_atom": 0, "band_gap_eV": 1.07, "band_gap_with_spin_orbit_eV": 1.09, "magnetic_order": "none"}, "notes_on_the_results": {"notes": ["At their nearest, the two edges' k-points lie 0.24 Å⁻¹ apart."]}, "run_times": {"this_property": ["HSE06 single point with band energies, 2 runs (8 atoms): 15 s (50 k-points, bands at 3 k-points) and 23 s (128 k-points, bands at 5 k-points) on 16 vCPUs (AMD EPYC).", "HSE06+SOC single point with band energies (8 atoms, 50 k-points, bands at 3 k-points): 79 s on 16 vCPUs (AMD EPYC).", "Together these used 31 vCPU-minutes."]}}